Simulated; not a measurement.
{"material": "amorphous Ti₅₅Hf₂₇Al₁₈ oxide", "nominal_atomic_percent": {"Al": 6.19, "Hf": 9.28, "O": 65.64, "Ti": 18.9}, "how_its_cells_were_made": "The learned potential PET-MAD-S 1.6 cooled 6 melts of about 98 atoms (starting temperature 3700 to 4300 K) at 82 to 95 K/ps, with its pressure corrected to DFT's, to 45% of their starting temperature, and then to 300 K in a few ps. VASP, in r²SCAN+rVV10 without spin, then relaxed each glass's atoms and volume at 0 K. Springs kept the hot anions from pairing. So fast a quench leaves more disorder than a real glass has, and the composition may really crystallise or unmix.", "cell": "Number 1 of 6. One cell's values scatter about the glass's.", "atoms_in_the_cell": {"Al": 6, "Hf": 9, "O": 65, "Ti": 19}, "structure": {"method": "A learned potential's quench, last relaxed in r²SCAN+rVV10 by our DFT code.", "cubic_cell_side_angstrom": 10.422, "positions_angstrom": {"Al": [[7.75, 4.87, 5.04], [6.37, 1.45, 6.75], [2.99, 8.47, 5.09], [5.33, 4.85, 4.19], [5.07, 9.51, 0.77], [2.41, 5.36, 5.1]], "Hf": [[5.15, 6.8, 7.17], [0.9, 3.51, 9.86], [6.03, 9.14, 4.91], [7.21, 6.87, 2.25], [8.28, 7.47, 7.82], [2.69, 3.4, 2.8], [5.83, 1.79, 3.14], [0.89, 10.13, 6.61], [6.91, 1.59, 9.85]], "O": [[3.4, 2.95, 8.87], [9.72, 3.72, 0.63], [5.38, 4.86, 8.0], [1.02, 1.54, 9.73], [6.43, 3.46, 4.2], [7.59, 2.17, 8.01], [1.3, 4.8, 3.51], [8.98, 8.52, 9.34], [4.31, 8.83, 3.79], [5.68, 0.62, 8.22], [2.69, 6.93, 4.2], [2.76, 6.14, 1.74], [2.63, 3.02, 6.12], [6.63, 10.19, 0.37], [1.92, 5.22, 9.27], [9.3, 3.08, 3.26], [3.51, 5.59, 6.52], [6.33, 3.54, 9.99], [3.78, 1.81, 3.84], [1.78, 8.23, 6.42], [8.77, 0.86, 0.09], [1.45, 7.58, 10.16], [6.87, 8.25, 6.57], [9.53, 0.23, 2.83], [1.46, 1.84, 3.17], [0.95, 5.23, 6.06], [5.78, 8.19, 1.81], [5.37, 6.11, 2.97], [4.45, 8.33, 6.09], [4.87, 1.67, 10.38], [9.82, 0.64, 7.8], [2.29, 8.73, 2.36], [8.81, 3.83, 6.01], [2.35, 10.21, 4.89], [5.42, 0.57, 5.38], [0.27, 9.51, 0.66], [10.36, 6.72, 7.99], [4.96, 2.59, 6.62], [2.25, 0.51, 1.3], [7.52, 5.52, 0.78], [1.12, 9.39, 8.54], [6.42, 7.1, 8.81], [0.12, 7.58, 3.86], [10.35, 3.48, 8.07], [3.67, 4.44, 4.23], [8.23, 5.44, 8.4], [8.48, 8.39, 1.53], [7.55, 8.02, 4.01], [8.75, 6.29, 5.93], [6.92, 0.05, 3.19], [7.84, 1.26, 5.74], [4.64, 5.35, 10.4], [0.08, 1.35, 5.56], [7.26, 2.31, 1.67], [2.49, 3.52, 0.82], [10.34, 6.42, 1.44], [4.69, 3.28, 2.04], [2.83, 0.62, 7.28], [3.46, 7.23, 8.53], [9.58, 8.91, 6.27], [6.16, 5.66, 5.54], [4.6, 0.26, 2.1], [8.09, 5.33, 3.33], [3.84, 8.05, 0.64], [3.72, 9.96, 9.85]], "Ti": [[10.24, 0.26, 9.55], [9.95, 7.89, 0.35], [8.08, 10.22, 1.75], [1.16, 6.46, 2.78], [3.9, 3.94, 7.35], [1.59, 7.57, 8.15], [6.74, 5.29, 9.43], [3.51, 1.54, 5.74], [9.05, 2.08, 6.77], [9.16, 7.8, 4.92], [4.42, 3.45, 0.23], [8.41, 3.85, 1.87], [10.0, 5.01, 7.08], [4.06, 7.43, 2.48], [3.97, 0.98, 8.8], [10.19, 1.61, 3.74], [3.09, 6.29, 10.2], [2.91, 0.18, 2.91], [2.22, 9.25, 0.54]]}}, "density": {"method": "The volume that VASP's r²SCAN+rVV10 gave after the learned potential's quench.", "known_error": "It was 4% from the measured density (root mean square) in 45 oxide glasses and dense films.", "g_per_cm3": 5.45}, "thermal_conductivity": {"method": "Calculated by the harmonic theory of Allen and Feldman, in r²SCAN+rVV10 without spin, by our plane-wave PAW DFT code. That relaxed the cell's atoms again at its volume, to 0.003 eV/Å, and found its force constants by perturbation theory, at 500 eV and Γ. They were interpolated to 4×4×4 wavevectors, with the long-ranged forces of the Born charges. A mode's diffusivity sums its couplings to the others by the heat flux, and we gave that sum's delta function a Gaussian's standard deviation of 1.3 meV, which is four spacings of the lower half of the modes. The modes have Bose–Einstein statistics, and the structure is frozen at every temperature. Anharmonicity, the long free paths of sound waves, any electrons' heat and a film's interfaces are left out.", "known_error": "It usually reads low, and it failed its check on films. For about 55 bulk oxide glasses at room temperature, it gave a median 0.8 of the measured value, and 0.65 to 1.1 for eight in ten. About a quarter of those were measured as diffusivities, which we multiplied by our own heat capacities. For 19 oxide and nitride films the median was 0.8 too, but that range was 0.5 to 1.6, and it predicted the changes between one laboratory's films no better than assuming none. In–Zn and In–Ga–Zn oxides read 0.45 to 0.75, and no oxide of Hf or Zr could be checked. Other temperatures are nearly unchecked, and the cold values can be much lower still, as Si₃N₄'s was at 100 K.", "at_300_k_w_per_m_k": 0.972, "along_x_y_and_z_at_300_k_w_per_m_k": [0.977, 0.908, 1.03], "by_temperature_w_per_m_k": {"100 K": 0.409, "150 K": 0.612, "200 K": 0.77, "250 K": 0.887, "300 K": 0.972, "400 K": 1.08, "500 K": 1.15, "600 K": 1.18}}, "dielectric_response": {"method": "Perturbation theory in r²SCAN+rVV10 by our DFT code, on a shifted 2×2×2 mesh, with the ions' part from the harmonic modes at Γ. One soft mode can dominate that part in a cell.", "known_error": "These weren't themselves checked against measurements. In 356 oxide cells both constants were a median 2% above those of a method in VASP, whose static constant erred by about 25% against measured oxides. That one was 1.6 to 1.8 times too high for five of nine films with much La or Zr, and only 0.4 to 0.6 of the four highest measured constants, those of Nb₂O₅, SrTa₂O₆, LaLuO₃ and a bismuth borate.", "electronic_dielectric_constant": 4.73, "static_dielectric_constant": 19.3, "mean_born_charges_e": {"Al": 3.18, "Hf": 5.24, "O": -2.44, "Ti": 4.85}}, "run_times": ["r²SCAN+rVV10 relaxation, perturbation theory with a field and Allen–Feldman sums in our DFT code (99 atoms): 430 s on 16 vCPUs (AMD EPYC)."]}